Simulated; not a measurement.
{"material": "amorphous Zr₇₂Al₂₈", "family": "amorphous metals", "design": {"base": "Zr", "second": "Al", "second_percent": 28, "third": null, "third_percent": 0, "fourth": null, "fourth_percent": 0}, "nominal_atomic_percent": {"Al": 28.0, "Zr": 72.0}, "method": "One cell of this glass, which learned potentials quenched from the melt and DFT then relaxed. One cell's values scatter about the glass's. So fast a quench leaves more disorder than a real glass has, and the composition may really crystallise or unmix. VASP then calculated the cells in r²SCAN at one k-point, without spin. A cell counts as relaxed if no force is over 0.15 eV/Å. For the moduli, our DFT code relaxed the atoms of this cell further, to a tolerance of 0.01 eV/Å, in r²SCAN at one k-point, at VASP's volume and with spin treated as in VASP. No atom moved by more than 0.03 Å. Our DFT code then relaxed the atoms again under each of six strains, at ±1%. A cell gives no moduli if an atom then moves by over 0.15 Å. One k-point is coarse for a metal, so a finer mesh could move the moduli either way. The moduli are Voigt's averages, an upper bound. Neighbours are counted within the mean of their solid-angle shells, and their means are over the atoms. The mean bond length averages each kind of bond's median. The formation energy is from the elements' crystals and molecules, whose runs had their own cutoff and k-meshes, with no correction.", "check_against_measurements": {"summary": "Against measurements on amorphous metals, this method's mean error, and its root-mean-square error in a change, were: density 3% high and 9% (31 cases); Young's modulus 9% low and 17% (58 cases, and 2 with no value). Over amorphous materials of all sorts, they were 1% high and 2% for 50 bond lengths, and 1% high and 13% for 53 coordination numbers. No formation energy or thermal conductivity was compared. Magnetisations were compared almost only for alloys rich in Fe, Co and Ni. The spins start parallel, so a dilute alloy can keep a moment here and really be no ferromagnet, as Co₄₅Y₅₅ did, with 0.12 T. Moduli for which DFT relaxed the atoms under strain, as here, weren't compared with measurements. In those that were, a learned potential proposed how the atoms shift, which relaxes them less fully, and so gives stiffer values. So this record's method is probably further below measured moduli, on average, than that comparison shows.", "properties": {"density": {"bar": "missed, with an error in a change of 9%, against a bar of 5.5% and 80% for predicting no change", "least_change_taken_as_resolved": "10%"}, "Young's modulus": {"bar": "unchecked", "least_change_taken_as_resolved": "22%"}}}, "atoms_in_the_cell": {"Al": 28, "Zr": 72}, "density_g_per_cm3": 5.711, "youngs_modulus_gpa": 83.778, "mean_coordination": 11.82, "mean_bond_length_angstrom": 3.092, "formation_energy_ev_per_atom": -0.173, "bulk_modulus_gpa": 96.385, "shear_modulus_gpa": 30.911, "failures": [], "structure_from_the_learned_potential": {"cubic_cell_side_angstrom": 12.875, "positions_angstrom": {"Al": [[0.78, 5.376, 4.165], [12.227, 11.244, 6.919], [1.999, 10.741, 3.534], [3.243, 5.608, 5.292], [9.21, 12.838, 10.24], [6.446, 11.552, 4.152], [11.561, 2.81, 7.288], [7.58, 2.012, 10.716], [3.043, 7.25, 8.786], [1.571, 4.883, 9.388], [3.233, 3.569, 12.624], [3.682, 12.642, 8.715], [3.534, 1.724, 6.83], [5.433, 12.052, 6.808], [6.428, 11.694, 12.715], [4.735, 8.129, 2.203], [7.605, 3.484, 3.199], [10.199, 9.266, 3.584], [10.354, 7.896, 10.73], [2.72, 8.434, 6.479], [11.298, 0.341, 8.639], [2.49, 9.188, 10.663], [11.546, 7.588, 8.283], [5.527, 4.057, 10.665], [8.952, 11.323, 4.812], [8.486, 4.482, 10.153], [0.171, 2.205, 9.505], [11.056, 11.364, 1.041]], "Zr": [[5.22, 9.068, 11.602], [1.003, 12.031, 9.493], [5.062, 3.51, 2.041], [8.799, 6.874, 8.304], [4.089, 4.595, 7.962], [11.74, 12.702, 11.458], [3.586, 11.718, 11.593], [10.561, 5.483, 12.41], [1.318, 3.657, 6.913], [9.018, 2.183, 8.293], [9.536, 1.096, 3.184], [11.811, 1.358, 1.101], [12.664, 9.777, 11.842], [2.276, 11.306, 6.372], [5.45, 3.37, 5.288], [6.362, 12.206, 9.866], [5.836, 6.771, 9.534], [1.036, 0.618, 3.413], [4.027, 0.185, 4.355], [9.043, 10.517, 11.848], [0.394, 4.13, 11.812], [7.814, 3.582, 0.216], [11.159, 6.636, 3.384], [6.391, 0.883, 2.274], [11.853, 11.57, 3.993], [7.104, 9.613, 6.597], [1.466, 1.283, 12.009], [11.374, 4.875, 9.322], [7.895, 6.885, 11.662], [4.538, 11.026, 1.916], [10.402, 3.901, 2.167], [5.482, 5.881, 0.208], [0.799, 3.528, 1.84], [2.631, 2.971, 4.191], [7.703, 9.33, 9.568], [0.308, 7.106, 10.713], [4.583, 9.714, 4.934], [0.296, 6.545, 1.073], [8.772, 0.631, 0.119], [10.149, 8.358, 0.804], [2.991, 5.623, 1.946], [8.602, 11.884, 7.665], [8.461, 6.473, 5.136], [5.895, 1.969, 8.354], [5.384, 7.122, 6.585], [10.505, 0.549, 5.934], [12.85, 8.758, 5.305], [12.746, 9.262, 2.187], [0.876, 9.286, 8.356], [7.381, 8.729, 3.705], [2.503, 8.763, 0.589], [7.14, 4.582, 7.461], [10.499, 2.579, 11.234], [10.926, 10.345, 9.371], [3.278, 1.121, 1.527], [2.308, 7.875, 3.711], [7.408, 1.066, 5.565], [12.143, 2.842, 4.402], [4.42, 9.834, 8.488], [5.675, 5.974, 3.704], [0.822, 0.888, 6.693], [8.38, 11.205, 1.971], [5.307, 1.489, 12.202], [10.096, 9.222, 6.446], [9.33, 3.406, 5.358], [3.145, 6.203, 11.418], [3.103, 2.33, 9.833], [1.174, 11.697, 0.829], [7.063, 8.909, 0.812], [0.902, 6.389, 6.991], [11.052, 5.589, 6.276], [8.259, 6.108, 1.87]]}}, "structure_relaxed_by_dft": {"cubic_cell_side_angstrom": 12.865, "positions_angstrom": {"Al": [[0.835, 5.288, 4.114], [12.239, 11.245, 6.942], [2.131, 10.751, 3.475], [3.248, 5.55, 5.257], [9.184, 12.829, 10.247], [6.492, 11.581, 4.144], [11.586, 2.833, 7.205], [7.581, 2.013, 10.705], [3.022, 7.254, 8.8], [1.535, 4.874, 9.339], [3.239, 3.497, 12.595], [3.646, 12.626, 8.769], [3.507, 1.663, 6.816], [5.372, 12.044, 6.825], [6.5, 11.68, 12.58], [4.799, 8.089, 2.183], [7.568, 3.522, 3.234], [10.181, 9.281, 3.559], [10.316, 7.94, 10.748], [2.761, 8.412, 6.473], [11.314, 0.328, 8.656], [2.482, 9.178, 10.674], [11.53, 7.574, 8.251], [5.456, 4.031, 10.652], [8.952, 11.313, 4.806], [8.393, 4.466, 10.125], [0.149, 2.261, 9.445], [11.057, 11.332, 1.114]], "Zr": [[5.216, 8.977, 11.583], [0.981, 11.988, 9.547], [5.026, 3.447, 2.028], [8.789, 6.831, 8.332], [4.059, 4.61, 7.967], [11.703, 12.648, 11.49], [3.58, 11.722, 11.652], [10.588, 5.528, 12.387], [1.368, 3.662, 6.809], [9.1, 2.229, 8.316], [9.445, 1.13, 3.229], [11.74, 1.374, 1.14], [12.667, 9.746, 11.923], [2.328, 11.309, 6.39], [5.411, 3.326, 5.261], [6.342, 12.198, 9.73], [5.827, 6.752, 9.529], [1.004, 0.634, 3.422], [4.07, 0.162, 4.307], [9.152, 10.528, 11.847], [0.403, 4.211, 11.812], [7.767, 3.581, 0.227], [11.267, 6.701, 3.451], [6.403, 0.904, 2.229], [11.825, 11.589, 4.035], [7.075, 9.615, 6.616], [1.36, 1.289, 11.935], [11.298, 4.832, 9.285], [7.898, 6.856, 11.652], [4.719, 10.976, 1.889], [10.352, 3.976, 2.191], [5.43, 5.877, 0.101], [0.865, 3.415, 1.757], [2.696, 2.9, 4.086], [7.679, 9.348, 9.597], [0.249, 7.077, 10.673], [4.595, 9.763, 5.002], [0.349, 6.614, 1.097], [8.755, 0.715, 0.175], [10.117, 8.279, 0.868], [2.976, 5.603, 1.867], [8.67, 11.824, 7.658], [8.479, 6.537, 5.102], [5.891, 2.037, 8.367], [5.388, 7.052, 6.549], [10.464, 0.544, 5.979], [0.025, 8.796, 5.349], [12.783, 9.312, 2.247], [0.889, 9.253, 8.33], [7.359, 8.754, 3.679], [2.532, 8.848, 0.641], [7.106, 4.597, 7.372], [10.459, 2.589, 11.282], [10.99, 10.323, 9.388], [3.24, 0.883, 1.424], [2.35, 7.838, 3.722], [7.401, 1.068, 5.688], [12.096, 2.803, 4.34], [4.386, 9.846, 8.527], [5.67, 5.955, 3.697], [0.782, 0.88, 6.631], [8.377, 11.208, 1.928], [5.315, 1.501, 12.193], [10.111, 9.224, 6.423], [9.324, 3.439, 5.394], [3.067, 6.182, 11.457], [3.089, 2.346, 9.819], [1.125, 11.723, 0.842], [7.084, 8.916, 0.748], [0.924, 6.39, 6.934], [11.028, 5.583, 6.251], [8.106, 6.117, 1.828]]}}, "run_times": ["tight r²SCAN relaxation in our DFT code, 6 runs (100 atoms): 19 to 41 s each on 16 vCPUs (AMD EPYC).", "r²SCAN relaxations in our DFT code at a strain of each sign, 24 runs (100 atoms): 38 to 158 s each on 16 vCPUs (AMD EPYC, Intel Xeon)."]}